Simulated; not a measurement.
{"formula": "Tl2PbHgCl4", "space_group": "C2/m", "property": "orbital make-up of the electronic states", "method": {"name": "r²SCAN+rVV10, with Löwdin's projections of the states", "program": "our DFT code", "known_error": "In our tests on 61 crystals, our DFT code and VASP agreed within 0.05 eV on a centre and 1 point on a share nine times in ten, but another choice of orbitals often changes a share by 10 to 60% of itself, and typically moves a centre by 0.1 eV, or by 0.3 for an early metal's d and 0.7 for a metal's p."}, "notes": ["Our DFT code projects the states on free atoms' orbitals, made orthogonal by Löwdin's method, and our own script averages over energy, so counts and shares are approximate.", "A shell's centre is the mean energy of the middle 80% of its filled states, over all its element's atoms, and its marks are the means around their 10% and 90% points. Its count includes its share of the bonds, so a formally empty shell has one too.", "Energies are from the valence-band top, and states are counted down to −17 eV. A shell may have gaps between its marks, so its centre is a mean and needn't be a level. Weight in a distant band can pull a mark far out, and the centre too.", "The shares of the highest filled and the lowest empty state are means over any states that are degenerate with them. Those within 0.3 eV can differ, since a flatter band nearby can outweigh that state.", "The rest of the states lies in shells that aren't named, such as most elements' outer s, or in no orbital, as between the atoms. Most metals' empty p shells aren't projected on, so their neighbours' counts and shares take in part of that weight.", "These states are calculated without spin–orbit coupling, which would split Hg 5d, Pb 6p and Tl 6p.", "The remaining notes are on the crystal's structure and ground state.", "Without spin–orbit coupling, the gap in r²SCAN+rVV10 of a halide of Tl or Pb is typically about 10% too narrow.", "With spin–orbit coupling a gap in r²SCAN+rVV10 is usually too narrow, so it needn't be nearer the real one than the gap without."], "structure": {"cell": {"a": 12.829, "b": 4.393, "c": 8.941, "beta": 110.38}, "sites": [["Tl", "4i", 0.1924, 0, 0.7017], ["Pb", "2a", 0, 0, 0], ["Hg", "2d", 0, 0.5, 0.5], ["Cl", "4i", 0.1491, 0, 0.3241], ["Cl", "4i", 0.3725, 0, 0.0634]], "relaxed_in": "r²SCAN+rVV10", "starting_structure": "a calculated one from the Alexandria database"}, "values": {"filled_shells": {"Tl 6s": {"electrons_per_atom": 1.9, "centre_eV": -4.02, "lower_mark_eV": -5.9, "upper_mark_eV": -1.0}, "Tl 6p": {"electrons_per_atom": 0.9, "centre_eV": null, "lower_mark_eV": null, "upper_mark_eV": -1.4}, "Pb 6s": {"electrons_per_atom": 2.0, "centre_eV": -6.85, "lower_mark_eV": -8.4, "upper_mark_eV": -1.3}, "Pb 6p": {"electrons_per_atom": 1.2, "centre_eV": null, "lower_mark_eV": null, "upper_mark_eV": -2.8}, "Hg 5d": {"electrons_per_atom": 10.0, "centre_eV": -5.32, "lower_mark_eV": -5.7, "upper_mark_eV": -5.0}, "Cl 3p": {"electrons_per_atom": 5.5, "centre_eV": -2.71, "lower_mark_eV": -4.4, "upper_mark_eV": -1.4}}, "shares_within_0.3_eV_of_the_valence_band_top_percent": {"Tl 6s": 28, "Cl 3p": 27, "Tl 6p": 6, "Pb 6p": 1, "Pb 6s": 1, "the rest": 37}, "shares_within_0.3_eV_of_the_conduction_band_bottom_percent": {"Tl 6p": 60, "Pb 6p": 15, "Cl 3p": 5, "Tl 6s": 2, "the rest": 17}, "shares_of_the_highest_filled_state_percent": {"Cl 3p": 29, "Tl 6s": 27, "Tl 6p": 5, "Pb 6s": 1, "the rest": 38}, "shares_of_the_lowest_empty_state_percent": {"Tl 6p": 69, "Pb 6p": 8, "Cl 3p": 3, "Tl 6s": 2, "the rest": 18}}, "ground_state": {"method": "r²SCAN+rVV10", "program": "our DFT code", "energy_above_hull_meV_per_atom": 52, "magnetic_order": "none"}, "notes_on_the_results": {"notes": ["Part of Tl 6p lies far down, among the s bands, which pull its lower mark down to −15.0 eV, and can pull its centre too, which comes out at −4.57 eV, so neither is given as a value.", "Part of Pb 6p lies far down, among the s bands, which pull its lower mark down to −15.1 eV, and can pull its centre too, which comes out at −5.18 eV, so neither is given as a value."]}, "run_times": {"this_property": ["Our DFT code, r²SCAN+rVV10 single point with density of states (8 atoms, 108 k-points, 1,372-point k-mesh for the density of states): 40 s on 16 vCPUs (Intel Xeon)."]}}